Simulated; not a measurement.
{"formula": "(O2)PdF5", "space_group": "P1", "property": "surface energy and work function", "of": {"face": "(0 1 3)", "terminations": ["F (out of O2PdF5), with O2PdF4 (out of O2PdF5) at 1.92 Å and O2PdF5 at 3.90 Å beneath it as cut", "F (out of O2PdF5), with O2PdF4 (out of O2PdF5) at 1.89 Å and O2PdF5 at 3.87 Å beneath it as cut"]}, "method": {"name": "r²SCAN+rVV10 on a slab", "program": "dft", "known_error": "In our r²SCAN tests on four faces of Fe and Ni, work functions were 0.25 to 1.0 eV too low, and Fe's mean surface energy matched measurement; other magnets' are untested."}, "notes": ["The slab was started in the crystal's magnetic order, and no other was tried at the face.", "The surface stress is rough: in our test on one face of a metal, it went from 0.8 to 1.9 N/m with the mesh and the thickness.", "Layers, chains or molecules can stay where the learned potential left them, with forces under the limit, so the outer atoms' moves are unsure.", "The moments are sizes, for each element's outermost atoms, however deep those lie. Each is within a sphere whose radius is about 0.4 of its atom's shortest bond, so a change in that bond at the face changes the value by that alone.", "The cut isn't flat, but goes round some atoms.", "The cut breaks no bond between nearest neighbours.", "The slab's two sides differ, so its energy and stress are their means, and any pair of numbers is in the order of the terminations.", "The slab is bare and stoichiometric. A learned potential (PET-OMat) chose its cut and starting positions, from which r²SCAN+rVV10 relaxed it, with its middle held. A reconstruction may have been missed, and no other thickness was tried.", "The remaining notes are on the crystal's structure and ground state.", "r²SCAN+rVV10 can give a metal moments that are too large, or that the real one lacks, and can choose the wrong order."], "caution": "Some of these results are doubtful; see the notes after them.", "values": {"mean_surface_energy_J_per_m2": 0.26, "work_function_eV": [8.85, 8.84], "mean_tensile_surface_stress_averaged_over_directions_N_per_m": -0.3, "outer_atoms_move_out_from_slab_middle_A": [{"F": -0.01}, {"F": -0.03}], "moment_within_spheres_of_topmost_atoms_μB": [{"O": 0.46}, {"O": 0.45}], "their_moment_within_spheres_in_the_crystal_μB": [{"O": 0.33}, {"O": 0.33}]}, "structure": {"cell": {"a": 3.874, "b": 4.838, "c": 6.399, "alpha": 69.34, "beta": 72.41, "gamma": 66.64}, "sites": [["Pd", "1a", 0, 0, 0], ["O", "1a", 0.2206, 0.5025, 0.4955], ["O", "1a", 0.5139, 0.5071, 0.4951], ["F", "1a", 0.1412, 0.5672, 0.1495], ["F", "1a", 0.1803, 0.9358, 0.7062], ["F", "1a", 0.495, -0.027, 0.0373], ["F", "1a", 0.8214, 0.0658, 0.2938], ["F", "1a", 0.8602, 0.4312, 0.8488]], "relaxed_in": "r²SCAN+rVV10", "starting_structure": "a calculated one from the Alexandria database", "slab": {"atoms": 48, "thickness_A": 12.0, "surface_cell": {"a": 3.87, "b": 13.1, "gamma": 90.2}}}, "ground_state": {"method": "r²SCAN+rVV10", "program": "dft", "energy_above_hull_meV_per_atom": 0, "magnetic_order": "ferromagnetic", "kind_of_order_is_decided_in_this_method": false}, "notes_on_the_results": {"notes": ["Relaxing moves O atoms by up to 1.1 Å, so the values are of a face that has rearranged, and may no longer end as it was cut.", "Another cut of this face gives 0.28 J/m², as the mean of its two sides.", "The remaining notes are on the crystal's structure and ground state.", "The magnetic order is undecided, since the lowest states are too close to rank with confidence.", "The crystal's O₂ or O₃ groups have unpaired electrons, which r²SCAN+rVV10 spreads into a band. The superoxides of K, Rb and Cs are really insulators (Kováčik et al., 2012, arXiv:1206.1423), and this crystal may well be one too."]}, "run_times": {"this_property": ["The learned potential PET-OMat, first guess at the structure, which DFT may not use (8 atoms): 12 s on 4 vCPUs (AMD EPYC).", "The learned potential PET-OMat, screening and relaxations of candidate slabs, 4 runs (at most 96 atoms): from 1.9 min (1 face) to 6.8 min (13 faces) on 16 vCPUs (AMD EPYC), summing to 15 min.", "r²SCAN+rVV10 relaxation in a fixed cell, 5 runs (spin-polarised, cell with vacuum): from 48 s (24 atoms, 60 k-points, 7 steps) to 13 min (32 atoms, 50 k-points, 16 steps) on 16 vCPUs, summing to 32 min.", "r²SCAN+rVV10 single point, 8 runs (spin-polarised): from 46 s (8 atoms, 2,310 k-points) to 11 min (48 atoms, 70 k-points, cell with vacuum) on 16 vCPUs, summing to 31 min.", "Together these used 21 vCPU-hours.", "These runs were for 5 cuts of its faces together."]}}